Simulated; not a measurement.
{"formula": "Cr2SiO4", "space_group": "Fddd", "property": "the elastic constants, and the bulk, shear and Young's moduli", "method": {"name": "small strains, starting from the crystal as relaxed in AM05", "program": "VASP 6.6.1", "run_in": "AM05", "as_run": ["VASP strained the relaxed crystal, in AM05."], "by_quantity": ["bulk modulus: AM05, Hill's mean"], "in_general": "The cell is strained slightly along each independent direction, its atoms are relaxed, and the elastic constants are read from the stresses, in the ground state's own method and magnetic order. The moduli are Hill's means for a dense polycrystal at 0 K. They say how a perfect crystal gives at first, and nothing of when it yields or breaks. Our DFT code, VASP or ABINIT gives the forces and stresses, and our own scripts fit the constants to them. Outside our DFT code they also relax the atoms, and they correct VASP's stress for its cutoff."}, "notes": ["VASP strained the relaxed crystal, in AM05."], "caution": "Some of these results are doubtful; see the notes after them.", "structure": {"origin_choice": 2, "cell": {"a": 5.796, "b": 9.74, "c": 10.597}, "sites": [["Cr", "16f", 0.125, 0.5283, 0.125], ["Si", "8a", 0.125, 0.125, 0.125], ["O", "32h", 0.0502, 0.2717, 0.451]], "relaxed_in": "AM05", "starting_structure": "a measured one from the Crystallography Open Database"}, "values": {"bulk_modulus_in_GPa": 124, "shear_modulus_in_GPa": 67, "Young's_modulus_in_GPa": 171}, "notes_on_the_results": {"notes": ["Elastic constants in GPa (atoms relaxed under strains of about 1%, x along a and y in the plane of a and b): C₁₁ = 359, C₁₂ = 53.3, C₁₃ = 154, C₂₂ = 99.6, C₂₃ = 96.6, C₃₃ = 323, C₄₄ = 73.3, C₅₅ = 77.1, C₆₆ = 58.1.", "A polycrystal, by Hill's mean: bulk modulus 124 GPa, shear modulus 67.2 GPa, Young's modulus 171 GPa, Poisson's ratio 0.27. The crystal is so anisotropic that the mean is only a rough guide, since Reuss's and Voigt's bounds put the bulk modulus between 92.9 and 154 GPa."]}, "run_times": {"this_calculation": ["The learned potential PET-OMat, finite-difference Hessian to precondition DFT's relaxation, 7 runs (14 atoms): 13 to 19 s each on 4 vCPUs (AMD EPYC), summing to 1.8 min.", "VASP, AM05 relaxation in a fixed cell for the elastic constants, 7 runs (14 atoms, 5×5×5 k-mesh, spin-polarised): from 4.0 min (3 steps) to 12 min (6 steps) on 16 vCPUs (AMD EPYC), summing to 66 min.", "Together these used 18 vCPU-hours."]}}